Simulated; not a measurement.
{"formula": "NH4Zn4(NH3)(PO4)3", "space_group": "P-1", "property": "effective masses", "method": {"name": "r²SCAN without spin–orbit coupling or phonons, as the bare bands' conductivity masses, averaged over each edge's carriers at 300 K", "program": "The DFT code and BoltzTraP2 26.3.1", "known_error": "We have no test on bands as narrow as its holes', whose masses depend strongly on the functional, and whose real carriers often hop as small polarons, while in our tests the electrons' masses of 12 semiconductors were 8% off HSE06's."}, "notes": ["A carrier's mass is the harmonic mean over directions.", "The distance to the next band is the least at one k-point, among the states within 0.1 eV of the edge.", "A density-of-states mass gives the effective density of states at 300 K, and can lie under the conductivity mass where a band isn't parabolic.", "Values are capped at 50 mₑ. A heavier mass is only rough, and the interpolation's noise can make it far too light.", "Coordinates of k are in the reciprocal axes of the conventional cell.", "The remaining notes are on the crystal's structure and ground state.", "The gap in r²SCAN is typically 20 to 30% too narrow, by our tests."], "structure": {"cell": {"a": 5.18, "b": 7.979, "c": 15.908, "alpha": 94.11, "beta": 92.96, "gamma": 108.45}, "sites": [["Zn", "2i", 0.091, 0.4248, 0.1147], ["Zn", "2i", 0.1771, 1.0048, 0.892], ["Zn", "2i", 0.2145, 0.8348, 0.5401], ["Zn", "2i", 0.3852, 0.3643, 0.3702], ["P", "2i", 0.1788, 0.7581, 0.7267], ["P", "2i", 0.2141, 0.7974, 0.0516], ["P", "2i", 0.3696, 0.2421, 0.5621], ["O", "2i", 0.0164, 0.736, 0.6381], ["O", "2i", 0.0128, 0.6298, 0.081], ["O", "2i", 0.0333, 0.5966, 0.7727], ["O", "2i", 0.0637, 0.2096, 0.549], ["O", "2i", 0.15, 0.7939, 0.9539], ["O", "2i", 0.1769, 0.9632, 0.0967], ["O", "2i", 0.1804, 0.9338, 0.7732], ["O", "2i", 0.431, 0.0726, 0.585], ["O", "2i", 0.4725, 0.7654, 0.7123], ["O", "2i", 0.4884, 0.7087, 0.5221], ["O", "2i", 0.5014, 0.3859, 0.6337], ["O", "2i", 0.5087, 0.797, 0.0672], ["N", "2i", 0.171, 0.8496, 0.2783], ["N", "2i", 0.4551, 0.4005, 0.1104], ["H", "2i", 0.023, 0.9089, 0.2841], ["H", "2i", 0.0862, 0.7145, 0.2698], ["H", "2i", 0.2713, 0.8971, 0.2269], ["H", "2i", 0.3087, 0.8835, 0.3315], ["H", "2i", 0.3963, 0.4856, 0.9003], ["H", "2i", 0.4542, 0.3058, 0.0638], ["H", "2i", 0.4887, 0.6394, 0.834]], "relaxed_in": "r²SCAN", "starting_structure": "a calculated one from the Materials Project"}, "values": {"electron_mass_mₑ": 0.5, "electron_masses_by_direction_mₑ": {"at 8° from a": 0.48, "at 5° from the normal to the ac plane": 0.5, "at 5° from c": 0.52}, "electron_density_of_states_mass_mₑ": 0.49, "effective_density_of_conduction_states_at_300_K_per_cm3": 8.6e+18, "conduction_bottom_at": "Γ", "distance_to_the_next_conduction_band_eV": 0.51, "hole_mass_mₑ": 13, "hole_masses_by_direction_mₑ": {"at 14° from a": 7.1, "at 14° from the normal to the ac plane": 12, "at 3° from c": "over 50"}, "hole_density_of_states_mass_mₑ": 8.4, "effective_density_of_valence_states_at_300_K_per_cm3": 6.1e+20, "valence_top_at": "zone-boundary point k = (0.5, 0, −0.5)", "distance_to_the_next_valence_band_eV": 0.01}, "ground_state": {"method": "r²SCAN", "program": "dft", "energy_above_hull_meV_per_atom": 0, "magnetic_order": "none"}, "notes_on_the_results": {"notes": ["Holes, whose edge lies at the zone-boundary point k = (0.5, 0, −0.5): 7.07 mₑ at 14° from a, 12.0 at 14° from the normal to the ac plane and 70 at 3° from c, with a harmonic mean of 12.6. Their density-of-states mass, with all bands and valleys, is 8.41 mₑ. At the edge's own wavevector, the next band lies 0.04 eV lower. Among the states within 0.1 eV of the edge, that vertical distance falls to about 0.01 eV."]}, "run_times": {"this_property": ["r²SCAN single point with band energies, 7 runs (56 atoms, 20 k-points): from 11 s (bands at 1 k-point) to 77 s (bands at 320 k-points) on 16 vCPUs (AMD EPYC), summing to 5.5 min.", "BoltzTraP2, band interpolation and Boltzmann transport (56 atoms, 14 bands, 493 irreducible k-points): 24 s on 4 vCPUs (Intel Xeon).", "Together these used 90 vCPU-minutes."]}}